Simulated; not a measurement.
{"formula": "PrPd2Al", "space_group": "Pnma", "property": "orbital make-up of the electronic states", "method": {"name": "r²SCAN, with Löwdin's projections of the states", "program": "our DFT code", "known_error": "In our tests on 61 crystals, our DFT code and VASP agreed within 0.05 eV on a centre and 1 point on a share nine times in ten, but another choice of orbitals often changes a share by 10 to 60% of itself, and typically moves a centre by 0.1 eV, or by 0.3 for an early metal's d and 0.7 for a metal's p."}, "notes": ["Our DFT code projects the states on free atoms' orbitals, made orthogonal by Löwdin's method, and our own script averages over energy, so counts and shares are approximate.", "A shell's centre is the mean energy of the middle 80% of its filled states, over all its element's atoms, and its marks are the means around their 10% and 90% points. Its count includes its share of the bonds, so a formally empty shell has one too.", "Energies are from the Fermi level, and states are counted down to −12 eV, or −17 for Pr 5d and Al 3p. A shell may have gaps between its marks, so its centre is a mean and needn't be a level. Weight in a distant band can pull a mark far out, and the centre too.", "Densities of states are of both spins, and are converged to about 5%, except beside narrow peaks and in dips. Those at the Fermi level are averaged over about 0.1 eV, so beside a steep edge they take in its tail.", "The rest of the states lies in shells that aren't named, such as most elements' outer s, or in no orbital, as between the atoms. Most metals' empty p shells aren't projected on, so their neighbours' counts and shares take in part of that weight.", "The d shell of Pr is wide enough to take in part of the neighbours' states, so its weight in the filled states and at the Fermi level can be too high.", "The remaining notes are on the crystal's structure and ground state.", "Pr is calculated as trivalent, with its 4f electrons held in the core, so their moment and levels are left out. Its PAW file is pslibrary's, regenerated with an added f projector that was set by agreement with VASP."], "structure": {"cell": {"a": 7.552, "b": 7.027, "c": 5.908}, "sites": [["Pr", "4c", 0.0328, 0.25, 0.1546], ["Pd", "8d", 0.1751, 0.0534, 0.5879], ["Al", "4c", 0.3796, 0.25, 0.8451]], "relaxed_in": "r²SCAN", "starting_structure": "a calculated one from the Materials Project"}, "values": {"filled_shells": {"Pr 5d": {"electrons_per_atom": 2.1, "centre_eV": -2.49, "lower_mark_eV": -5.3, "upper_mark_eV": -0.3}, "Pd 4d": {"electrons_per_atom": 9.3, "centre_eV": -3.33, "lower_mark_eV": -4.6, "upper_mark_eV": -2.1}, "Al 3p": {"electrons_per_atom": 2.1, "centre_eV": -2.7, "lower_mark_eV": -4.9, "upper_mark_eV": -0.4}}, "states_at_the_fermi_level_per_eV_per_atom": 0.48, "mean_states_per_eV_per_atom_in_ranges_from_the_fermi_level": {"−1.5 to 0 eV": 0.44, "−0.3 to 0 eV": 0.47, "0 to 0.3 eV": 0.56, "0 to 1.5 eV": 0.53}, "shares_at_the_fermi_level_percent": {"Pr 5d": 33, "Al 3p": 33, "Pd 4d": 17, "the rest": 17}, "states_at_the_fermi_level_per_eV_per_atom_of_its_element": {"Pr 5d": 0.62, "Pd 4d": 0.16, "Al 3p": 0.62}}, "ground_state": {"method": "r²SCAN", "program": "our DFT code", "energy_above_hull_meV_per_atom": 0, "magnetic_order_without_4f_moments": "none"}, "notes_on_the_results": {"notes": ["Within 1.5 eV of the Fermi level the density of states, per eV and atom and averaged over about 0.1 eV, is highest (0.60) at +1.15 eV. Within 1.5 eV of the Fermi level it is lowest (0.25) at −1.05 eV."]}, "run_times": {"this_property": ["Our DFT code, r²SCAN single point with density of states (16 atoms, 150 k-points, 990-point k-mesh for the density of states): 54 s on 16 vCPUs (AMD EPYC)."]}}